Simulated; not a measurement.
{"formula": "HfCo2", "space_group": "Fd-3m", "property": "relaxed structure and ground state", "method": {"name": "r²SCAN", "program": "ABINIT 10.8.3", "in_general": "The crystal is relaxed with density functional theory in ABINIT, a plane-wave PAW code, using r²SCAN, a meta-GGA functional, with spin. DFT starts from a learned potential's guess (PET-MAD or PET-OMat) where that lies near the starting structure, and from the starting structure too where the guess goes far. A few collinear magnetic orders are tried wherever a moment survives, and the relaxation keeps the starting symmetry unless such an order lowers it. All this is at 0 K, for perfectly ordered crystals, without zero-point energy, spin–orbit coupling, a Hubbard U or long-range dispersion forces. ABINIT's PAW files are the JTH set, which was made with PBE.", "caveats": ["In our tests r²SCAN made most magnetic metals' net moments too large, a few by over half. A weak moment can be several times too large, and even a large one may not be real.", "r²SCAN puts the magnetic metals Cr, Fe and Co too low in energy beside many of their compounds, so one that has been made can seem unstable, most of all where that element is among its competing phases. In our tests, the formation energies of CoSb, Co₂P, Zr₂Co, HfCo₂, FeGe, FeSi and Cr₃Si lay about 0.1 to 0.2 eV per atom above measured ones, but those of Pt's alloys with Cr or Fe (CrPt₃, FePt, FePt₃ and Fe₃Pt) lay about as far below."]}, "notes": ["r²SCAN puts the magnetic metals Cr, Fe and Co too low in energy beside many of their compounds, so one that has been made can seem unstable, most of all where that element is among its competing phases. In our tests, the formation energies of CoSb, Co₂P, Zr₂Co, HfCo₂, FeGe, FeSi and Cr₃Si lay about 0.1 to 0.2 eV per atom above measured ones, but those of Pt's alloys with Cr or Fe (CrPt₃, FePt, FePt₃ and Fe₃Pt) lay about as far below.", "In our tests r²SCAN made most magnetic metals' net moments too large, a few by over half. A weak moment can be several times too large, and even a large one may not be real."], "values": {"volume_Å3_per_atom": 13.66, "density_g_per_cm3": 12.01, "formation_energy_eV_per_atom": -0.284, "band_gap_eV": 0.0, "magnetic_order": "ferromagnetic", "net_spin_moment_μB_per_formula_unit": 2.05, "largest_atomic_spin_moment_μB": 1.34}, "structure": {"origin_choice": 2, "cell": {"a": 6.895}, "sites": [["Hf", "8a", 0.125, 0.125, 0.125], ["Co", "16d", 0.5, 0.5, 0.5]], "relaxed_in": "r²SCAN", "starting_structure": "a measured one from the Crystallography Open Database", "before_relaxation": {"space_group": "Fd-3m", "origin_choice": 2, "cell": {"a": 6.898}, "sites": [["Hf", "8a", 0.125, 0.125, 0.125], ["Co", "16d", 0.5, 0.5, 0.5]]}}, "measured": ["Measured at an unlisted temperature: a = 6.898 Å (Buschow et al., Journal of the Less-Common Metals 59, 61, 1978; COD 1524140). The relaxed volume is 0.1% smaller."], "notes_on_the_results": {"notes": ["Relaxed HfCo₂: space group Fd-3m, 6 atoms in the primitive cell, 13.66 Å³ per atom, 12.01 g/cm³", "Neighbours: Hf has 12 Co at 2.86 Å and 4 Hf at 2.99 Å. Co has 6 Co at 2.44 Å and 6 Hf at 2.86 Å [icosahedron].", "Formation energy: −0.284 eV per atom, from hcp Hf (space group P6_3/mmc) and ferromagnetic fcc Co (space group Fm-3m, lower in r²SCAN than its usual form).", "Magnetism: ferromagnetic, with a net moment of 2.05 μB per formula unit (μ₀M = 0.582 T). The moments within atomic spheres, whose radii are about 0.4 of each atom's shortest bond and so grow with it, are Hf −0.27, Co 1.34 μB. The opposed moments on Hf are too small to count in the order's name, and over 0.5 μB they would make it ferrimagnetic.", "This is the lowest state found from six collinear starts (one more did not converge). On the structure relaxed from parallel spins, rougher runs with fewer k-points give the states these energies in meV per Co: parallel, −136; no moments, 0. With each relaxed and with the full k-points, the best other state lies 157 meV per Co higher.", "Band gap (r²SCAN): none, so it is a metal. The density of states at the Fermi level, averaged over about 0.1 eV, is 0.43 per eV per atom. Its spin polarisation is 9%, in favour of the majority spin."]}, "run_times": {"this_calculation": ["ABINIT, r²SCAN single point, 11 runs: from 1.9 min (6 atoms, 8×8×8 k-mesh) to 16 min (12 atoms, 216 k-points, spin-polarised, light settings) on 16 vCPUs, summing to 65 min.", "The learned potential PET-OMat, finite-difference Hessian to precondition DFT's relaxation, 2 runs (6 atoms): 8 to 9 s each on 4 vCPUs.", "ABINIT, r²SCAN relaxation, 2 runs (6 atoms, 6×6×6 k-mesh): 2.5 min (3 steps) and 4.5 min (spin-polarised, 2 steps) on 16 vCPUs (AMD EPYC).", "ABINIT, r²SCAN single point, unfinished (12 atoms, 256 k-points, spin-polarised, light settings): 8.0 h on 16 vCPUs (AMD EPYC).", "ABINIT, r²SCAN single point with band energies (6 atoms, 8×8×8 k-mesh, bands at 68 k-points, spin-polarised): 6.0 min on 16 vCPUs (AMD EPYC).", "Together these used 149 vCPU-hours."]}}